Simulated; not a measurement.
{"formula": "K4(H2P2O7)2·H2O", "space_group": "C2/c", "property": "point defect", "of": {"defect": "Na on K's site", "site": ["K", "8f", 0.2232, 0.4079, 0.3711]}, "method": {"name": "HSE06 supercell at one k-point, with the atoms held where r²SCAN left them after a search in PBEsol, and corrected for its size", "program": "VASP 6.6.1, with our DFT code for the band gap and the permittivities, and pydefect 0.10.1 for the correction"}, "notes": ["An electron that might trap itself beside it wasn't sought.", "The remaining notes are on the crystal's structure and ground state.", "The gap in r²SCAN is typically 20 to 30% too narrow, by our tests."], "caution": "Some of these results are doubtful; see the notes after them.", "values": {"stable_charges": null, "transition_levels": null}, "structure": {"cell": {"a": 18.031, "b": 6.925, "c": 14.262, "beta": 121.07}, "sites": [["K", "8f", 0.0164, 0.2233, 0.3961], ["K", "8f", 0.2232, 0.4079, 0.3711], ["H", "8f", 0.0494, 0.4122, 0.7868], ["H", "8f", 0.0911, 0.2983, 0.65], ["H", "8f", 0.1461, 0.2398, 0.9665], ["P", "8f", 0.1409, 0.0937, 0.7846], ["P", "8f", 0.1697, 0.4456, 0.0939], ["O", "4e", 0, 0.5009, 0.25], ["O", "8f", 0.0828, 0.1565, 0.6608], ["O", "8f", 0.1112, 0.4856, 0.1377], ["O", "8f", 0.1142, 0.1009, 0.3003], ["O", "8f", 0.148, 0.2394, 0.0389], ["O", "8f", 0.1444, 0.2548, 0.8581], ["O", "8f", 0.1751, 0.4044, 0.5224], ["O", "8f", 0.2354, 0.0826, 0.7962]], "relaxed_in": "r²SCAN", "starting_structure": "a calculated one from the Materials Project"}, "ground_state": {"method": "r²SCAN", "program": "our DFT code", "energy_above_hull_meV_per_atom": 14, "magnetic_order": "none"}, "notes_on_the_results": {"notes": ["Charges from +2 to −2 were calculated, in a supercell of 116 atoms whose images lie 9.7 Å apart. There, at one mean-value k-point, away from Γ, VASP relaxed 16 defect structures with PBEsol, and then, with r²SCAN, the best at each charge that the defect held. A relaxation stops, often at its first step in the second functional, once it is predicted to gain under 4 meV more in the first or 8 meV in the second, and that gain is counted. One that runs out of steps may have up to 50 meV left. The size correction (after Kumagai and Oba) uses a static permittivity of 5.0 to 5.6 by axis. Of two sites it is on the one that is lowest at a charge of 0, by 0.01 eV in PBEsol. Its other charges were started only there, and on another site its levels may differ.", "VASP then ran HSE06 on two of the defect's structures and on the perfect cell, with the atoms held. Those are the states that were stable in r²SCAN or might become so, and the hybrid hasn't tested any other charge. The valence-band top is the perfect cell's highest level, moved by r²SCAN's step from its k-point to the true top, and the gap of 7.1 eV is HSE06's by our DFT code.", "Its levels in HSE06 aren't settled, since the study in r²SCAN, with self-interaction taken out, traps a hole on it, and the hybrid binds it less than that study does, and by under 0.6 eV if at all, on a structure from that study.", "Counting from the valence-band top, the study from r²SCAN's energies, in the same gap, has (+1/0) at 1.67 eV. That study's energy at a charge of +1 isn't plain r²SCAN's, whose self-interaction tends to spread a carrier. The trapped hole's energy is taken from its orbital, as calculated in the same structure without that carrier. Not all of that study's levels are settled.", "These further numbers aren't settled. By HSE06's own states, at +1 and 0, (+1/0) lies 0.43 eV above the valence-band top."], "on_the_method": {"known_error": "This sort of defect wasn't checked systematically, but donors' levels deeper than 0.1 eV were 0.3 eV from measured ones on average, and anion vacancies' 0.5 eV."}}, "run_times": {"this_property": ["Our DFT code, r²SCAN single point (58 atoms, 24 k-points): 20 s on 16 vCPUs (Intel Xeon).", "Our DFT code, HSE06 single point with band energies (58 atoms, 12 k-points, bands at 1 k-point): 8.8 min on 32 vCPUs (Intel Xeon).", "Our DFT code, r²SCAN single point with band energies (58 atoms, 30 k-points, bands at 4 k-points): 28 s on 16 vCPUs (Intel Xeon).", "Our DFT code, r²SCAN DFPT Γ-point phonons, permittivity and Born charges with their ground state (58 atoms, 24 k-points, further k-points of its own for the field's response): 7.4 min on 16 vCPUs (Intel Xeon).", "pydefect, finite-size charge corrections, 21 runs: 2 to 5 s each on 4 vCPUs, summing to 62 s.", "Its runs, timed or not, include those on the perfect crystal, and the semilocal search for the defect's structures."]}}